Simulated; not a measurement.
{"formula": "La2O2(O2)", "space_group": "C2/m", "property": "point defect", "of": {"defect": "C on O's site", "site": ["O", "4i", 0.4271, 0, 0.5728]}, "method": {"name": "DD-RSH-CAM supercell at one k-point, with the atoms held where r²SCAN left them after a search in PBEsol, and corrected for its size", "program": "VASP 6.6.1, with our DFT code for the band gap and the permittivities, and pydefect 0.10.1 for the correction", "known_error": "Four deep acceptors' levels were 0.4 to 1.2 eV deeper than measured."}, "notes": ["Each charge's spin was chosen at a k-point that splits degenerate levels, and in PBEsol unless another came close there, so a higher one may be the true one. Only the nearest neighbours are listed, so longer bonds may be left out.", "The remaining notes are on the crystal's structure and ground state.", "The gap in r²SCAN is typically 20 to 30% too narrow, by our tests."], "caution": "Some of these results are doubtful; see the notes after them.", "structure": {"cell": {"a": 6.811, "b": 4.126, "c": 6.684, "beta": 97.84}, "sites": [["La", "4i", 0.2009, 0, 0.2312], ["O", "4i", 0.1533, 0, 0.8614], ["O", "4i", 0.4271, 0, 0.5728]], "relaxed_in": "r²SCAN", "starting_structure": "a calculated one from the Open Quantum Materials Database"}, "values": {"host_band_gap_eV": 6.66, "stable_charges": [2, 1, 0, -1, -2], "transition_levels": [{"charges": "+2/+1", "above_valence_band_eV": 2.4, "below_conduction_band_eV": 4.26}, {"charges": "+1/0", "above_valence_band_eV": 3.47, "below_conduction_band_eV": 3.19}, {"charges": "0/-1", "above_valence_band_eV": 4.75, "below_conduction_band_eV": 1.92}, {"charges": "-1/-2", "above_valence_band_eV": 5.37, "below_conduction_band_eV": 1.29}]}, "ground_state": {"method": "r²SCAN", "program": "our DFT code", "energy_above_hull_meV_per_atom": 0, "magnetic_order": "none"}, "notes_on_the_results": {"notes": ["Charges from +2 to −2 were calculated, in a supercell of 54 atoms whose images lie 9.8 Å apart. There, at one mean-value k-point, away from Γ, VASP relaxed 17 defect structures with PBEsol, and then, with r²SCAN, the best at each charge that the defect held. A relaxation stops, often at its first step in the second functional, once it is predicted to gain under 4 meV more in the first or 8 meV in the second, and that gain is counted. One that runs out of steps may have up to 50 meV left. The size correction (after Kumagai and Oba) uses a static permittivity of 14.8 to 16.6 by axis. Of two sites it is on the one that is lowest at a charge of −2, by 0.16 eV in PBEsol. Its other charges were started only there, and on another site its levels may differ.", "VASP then ran DD-RSH-CAM on six of the defect's structures and on the perfect cell, with the atoms held. Those are the states that were stable in r²SCAN or might become so, and the hybrid hasn't tested any other charge. The valence-band top is the perfect cell's highest level, moved by r²SCAN's step from its k-point to the true top, and the gap of 6.7 eV is DD-RSH-CAM's by our DFT code. DD-RSH-CAM's share of exact exchange falls from 100% at short range to 24% at long range, which is the inverse of the crystal's electronic permittivity, and is half way between at 0.3 Å.", "As the Fermi level rises through the gap, the defect's charge goes from +2 to +1, then 0, then −1, then −2. (+2/+1) lies 2.40 eV above the valence-band top and 4.26 eV below the conduction-band bottom. (+1/0) lies 3.47 eV above the valence-band top and 3.19 eV below the conduction-band bottom. (0/−1) lies 4.75 eV above the valence-band top and 1.92 eV below the conduction-band bottom. (−1/−2) lies 5.37 eV above the valence-band top and 1.29 eV below the conduction-band bottom.", "Counting from the valence-band top, the study from r²SCAN's energies, in HSE06's gap of 5.3 eV, has (+2/+1) at 1.63 eV; (+1/0) at 2.47 eV; (0/−1) at 3.57 eV; (−1/−2) at 4.20 eV. That puts (+2/+1) 3.65 eV, (+1/0) 2.80 eV, (0/−1) 1.70 eV and (−1/−2) 1.08 eV below HSE06's conduction-band bottom.", "At a charge of −2, it has 1 O at 1.46 Å, where O had 1 O at 1.48 Å, and lies 0.5 Å off the site. At a charge of −1, with one unpaired electron and 77% of the atoms' spin on one C and one O, it has 1 O at 1.42 Å, where O had 1 O at 1.48 Å. At a charge of 0, with two unpaired electrons and 78% of the atoms' spin on one C and one O, it has 1 O at 1.32 Å, where O had 1 O at 1.48 Å. At a charge of +1, with one unpaired electron and 82% of the atoms' spin on one C and one O, it has 1 O at 1.23 Å, where O had 1 O at 1.48 Å. At a charge of +2, it has 1 O at 1.16 Å, where O had 1 O at 1.48 Å, and lies 0.4 Å off the site.", "At a charge of +2, DD-RSH-CAM leaves a force of 2.6 eV/Å, net of any in the perfect cell, on an atom, so that state might gain up to some tenths of an eV by relaxing.", "Much of the conduction-band bottom lies on La, whose 4f levels r²SCAN misplaces, so the defect's levels are less sure than usual.", "In the study in r²SCAN, the last electron at a charge of −1 and −2 is bound hardly more deeply, if at all, than one that traps itself in the perfect crystal, which gains 2.68 eV with its self-interaction avoided. So it may belong or pass to the host, and those charges may not be stable. In our tests on nine oxides of Zn, Cd or main-group metals, DD-RSH-CAM's gap was always wider than the measured one, by 0.7 eV on average. So this gap may be too wide, and levels may lie nearer one edge or both than is given."]}, "run_times": {"this_property": ["Our DFT code, r²SCAN DFPT permittivity and Born charges with their ground state (6 atoms, 108 k-points, further k-points of its own for the field's response): 6 s on 16 vCPUs (AMD EPYC).", "Our DFT code, RPA@r²SCAN dielectric matrix at one q-point with its ground state (6 atoms, 4 k-points, 835 empty bands, 150 eV screening cutoff): 6 s on 4 vCPUs (AMD EPYC).", "Our DFT code, DD-RSH-CAM single point (6 atoms, 64 k-points): 12 s on 16 vCPUs (AMD EPYC).", "Our DFT code, DD-RSH-CAM's screened stand-in single point with band energies (6 atoms, 64 k-points, bands at 7 k-points): 48 s on 16 vCPUs (AMD EPYC).", "Our DFT code, r²SCAN single point (6 atoms, 108 k-points): 2 s on 4 vCPUs (AMD EPYC 9R45).", "Our DFT code, HSE06 single point with band energies (6 atoms, 64 k-points, bands at 7 k-points): 46 s on 16 vCPUs (AMD EPYC).", "Our DFT code, r²SCAN single point with band energies (6 atoms, 243 k-points, bands at 4 k-points): 5 s on 4 vCPUs (AMD EPYC 9R45).", "Our DFT code, r²SCAN DFPT Γ-point phonons, permittivity and Born charges with their ground state (6 atoms, 108 k-points, further k-points of its own for the field's response): 23 s on 4 vCPUs (Intel Xeon 6975P-C).", "pydefect, finite-size charge corrections, 33 runs: 2 to 4 s each on 4 vCPUs, summing to 91 s.", "Its runs, timed or not, include those on the perfect crystal, and the semilocal search for the defect's structures."]}}